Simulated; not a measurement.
{"formula": "SrPdAg2In", "space_group": "Imm2", "property": "orbital make-up of the electronic states", "method": {"name": "r²SCAN, with Löwdin's projections of the states", "program": "our DFT code", "known_error": "In our tests on 61 crystals, our DFT code and VASP agreed within 0.05 eV on a centre and 1 point on a share nine times in ten, but another choice of orbitals often changes a share by 10 to 60% of itself, and typically moves a centre by 0.1 eV, or by 0.3 for an early metal's d and 0.7 for a metal's p."}, "notes": ["Our DFT code projects the states on free atoms' orbitals, made orthogonal by Löwdin's method, and our own script averages over energy, so counts and shares are approximate.", "A shell's centre is the mean energy of the middle 80% of its filled states, over all its element's atoms, and its marks are the means around their 10% and 90% points. Its count includes its share of the bonds, so a formally empty shell has one too.", "Energies are from the Fermi level, and states are counted down to −12 eV, or −17 for In 5s and In 5p. A shell may have gaps between its marks, so its centre is a mean and needn't be a level. Weight in a distant band can pull a mark far out, and the centre too.", "Densities of states are of both spins, and are converged to about 5%, except beside narrow peaks and in dips. Those at the Fermi level are averaged over about 0.1 eV, so beside a steep edge they take in its tail.", "The rest of the states lies in shells that aren't named, such as most elements' outer s, or in no orbital, as between the atoms. Most metals' empty p shells aren't projected on, so their neighbours' counts and shares take in part of that weight.", "The empty d shell of Sr is projected on for the shares, and not for the counts.", "The d shell of Sr is wide enough to take in part of the neighbours' states, so its weight at the Fermi level can be too high.", "These states are calculated without spin–orbit coupling, which would split In 5p."], "structure": {"cell": {"a": 4.129, "b": 4.494, "c": 12.463}, "sites": [["Sr", "2a", 0, 0, 0], ["Pd", "2a", 0, 0, 0.401], ["Ag", "2a", 0, 0, 0.6168], ["Ag", "2b", 0, 0.5, 0.2699], ["In", "2b", 0, 0.5, 0.7593]], "relaxed_in": "r²SCAN", "starting_structure": "a calculated one from the Alexandria database"}, "values": {"filled_shells": {"Pd 4d": {"electrons_per_atom": 9.5, "centre_eV": -2.68, "lower_mark_eV": -4.2, "upper_mark_eV": -1.9}, "Ag 4d": {"electrons_per_atom": 9.8, "centre_eV": -4.91, "lower_mark_eV": -5.6, "upper_mark_eV": -3.7}, "In 5s": {"electrons_per_atom": 1.5, "centre_eV": -5.43, "lower_mark_eV": -7.4, "upper_mark_eV": -1.1}, "In 5p": {"electrons_per_atom": 2.3, "centre_eV": -2.69, "lower_mark_eV": -5.4, "upper_mark_eV": -0.3}}, "states_at_the_fermi_level_per_eV_per_atom": 0.44, "mean_states_per_eV_per_atom_in_ranges_from_the_fermi_level": {"−1.5 to 0 eV": 0.37, "−0.3 to 0 eV": 0.46, "0 to 0.3 eV": 0.4, "0 to 1.5 eV": 0.44}, "shares_at_the_fermi_level_percent": {"In 5p": 35, "Sr 4d": 21, "Pd 4d": 10, "Ag 4d": 5, "In 5s": 4, "the rest": 26}, "states_at_the_fermi_level_per_eV_per_atom_of_its_element": {"Sr 4d": 0.45, "Pd 4d": 0.22, "Ag 4d": 0.054, "In 5s": 0.098, "In 5p": 0.76}}, "ground_state": {"method": "r²SCAN", "program": "our DFT code", "energy_above_hull_meV_per_atom": 90, "magnetic_order": "none"}, "notes_on_the_results": {"notes": ["Within 1.5 eV of the Fermi level the density of states, per eV and atom and averaged over about 0.1 eV, is highest (0.54) at +0.90 eV. Within 1.5 eV of the Fermi level it is lowest (0.31) at −0.60 eV."]}, "run_times": {"this_property": ["Our DFT code, r²SCAN single point with density of states, 2 runs (5 atoms, 9×9×9 k-mesh, 17×17×17 k-mesh for the density of states): 37 to 43 s each on 16 vCPUs (AMD EPYC).", "Of these, the runs added for the analysis of the shells (methods run: r²SCAN) used 11 vCPU-minutes.", "Of these, the runs added for the analysis of the Fermi level (methods run: r²SCAN) used 9.9 vCPU-minutes.", "A calculation may also rest on runs that weren't added for it."]}}